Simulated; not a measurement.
{"formula": "Ba3RhAu", "space_group": "P2_1/m", "property": "orbital make-up of the electronic states", "method": {"name": "r²SCAN, with Löwdin's projections of the states", "program": "our DFT code", "known_error": "In our tests on 61 crystals, our DFT code and VASP agreed within 0.05 eV on a centre and 1 point on a share nine times in ten, but another choice of orbitals often changes a share by 10 to 60% of itself, and typically moves a centre by 0.1 eV, or by 0.3 for an early metal's d and 0.7 for a metal's p."}, "notes": ["Our DFT code projects the states on free atoms' orbitals, made orthogonal by Löwdin's method, and our own script averages over energy, so counts and shares are approximate.", "A shell's centre is the mean energy of the middle 80% of its filled states, over all its element's atoms, and its marks are the means around their 10% and 90% points. Its count includes its share of the bonds, so a formally empty shell has one too.", "Energies are from the Fermi level, and states are counted down to −12 eV, or −17 for Ba 5p. A shell may have gaps between its marks, so its centre is a mean and needn't be a level. Weight in a distant band can pull a mark far out, and the centre too.", "Densities of states are of both spins, and are converged to about 5%, except beside narrow peaks and in dips. Those at the Fermi level are averaged over about 0.1 eV, so beside a steep edge they take in its tail.", "The rest of the states lies in shells that aren't named, such as most elements' outer s, or in no orbital, as between the atoms. Most metals' empty p shells aren't projected on, so their neighbours' counts and shares take in part of that weight.", "The empty d shell of Ba is projected on for the shares, and not for the counts.", "The d shell of Ba is wide enough to take in part of the neighbours' states, so its weight at the Fermi level can be too high.", "These states are calculated without spin–orbit coupling, which would split Au 5d and Ba 5p."], "structure": {"cell": {"a": 9.309, "b": 4.418, "c": 9.603, "beta": 103.23}, "sites": [["Ba", "2e", 0.0666, 0.25, 0.3379], ["Ba", "2e", 0.2521, 0.25, 0.977], ["Ba", "2e", 0.6076, 0.25, 0.3604], ["Rh", "2e", 0.1828, 0.25, 0.6874], ["Au", "2e", 0.6783, 0.25, 0.7387]], "relaxed_in": "r²SCAN", "starting_structure": "a calculated one from the Alexandria database"}, "values": {"filled_shells": {"Ba 5p": {"electrons_per_atom": 6.0, "centre_eV": -13.95, "lower_mark_eV": -14.4, "upper_mark_eV": -13.6}, "Rh 4d": {"electrons_per_atom": 9.1, "centre_eV": -1.73, "lower_mark_eV": -2.1, "upper_mark_eV": -1.4}, "Au 5d": {"electrons_per_atom": 9.9, "centre_eV": -4.42, "lower_mark_eV": -4.5, "upper_mark_eV": -4.3}}, "states_at_the_fermi_level_per_eV_per_atom": 0.45, "mean_states_per_eV_per_atom_in_ranges_from_the_fermi_level": {"−1.5 to 0 eV": 0.71, "−0.3 to 0 eV": 0.66, "0 to 0.3 eV": 0.6, "0 to 1.5 eV": 0.79}, "shares_at_the_fermi_level_percent": {"Ba 5d": 61, "Rh 4d": 6, "Au 5d": 1, "the rest": 33}, "states_at_the_fermi_level_per_eV_per_atom_of_its_element": {"Ba 5d": 0.46, "Rh 4d": 0.13, "Au 5d": 0.016}}, "ground_state": {"method": "r²SCAN", "program": "our DFT code", "energy_above_hull_meV_per_atom": 33, "magnetic_order": "none"}, "notes_on_the_results": {"notes": ["Within 1.5 eV of the Fermi level the density of states, per eV and atom and averaged over about 0.1 eV, is highest (2.17) at the lower end of that range. Within 1.5 eV of the Fermi level it is lowest (0.22) at −0.65 eV."]}, "run_times": {"this_property": ["Our DFT code, r²SCAN single point with density of states, 2 runs (10 atoms, 128 k-points, 840-point k-mesh for the density of states): 56 to 82 s each on 16 vCPUs (AMD EPYC).", "Of these, the runs added for the analysis of the shells (methods run: r²SCAN) used 22 vCPU-minutes.", "Of these, the runs added for the analysis of the Fermi level (methods run: r²SCAN) used 15 vCPU-minutes.", "A calculation may also rest on runs that weren't added for it."]}}